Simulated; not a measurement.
{"formula": "Na3Ta3WN8", "space_group": "R-3m", "property": "refractive index and optical absorption", "method": {"name": "r²SCAN by independent particles, moved to HSE06's gap, without excitons, local fields, phonons or spin–orbit coupling", "program": "dft", "known_error": "In our tests on 54 crystals with direct gaps over 1.2 eV, it missed the refractive index measured below the gap by 3% on average, while Abbe numbers were about a quarter too high, and absorption near the edge was often only half the measured."}, "notes": ["If p, d or f levels of W form a band edge, spin–orbit coupling mixes them, which can brighten a weak or forbidden transition, though not one that parity forbids, and can shrink the spread between polarisations.", "The onsets share the error of HSE06's gap. In our tests on 150 semiconductors to which it gave 1 to 4 eV, HSE06 missed the measured gap by 0.3 eV on average, and was up to about 1 eV too narrow in ionic ones.", "The remaining notes are on the crystal's structure and ground state.", "The gap in r²SCAN is typically 20 to 30% too narrow, by our tests."], "caution": "Some of these results are doubtful; see the notes after them.", "structure": {"cell": {"a": 6.176, "c": 17.103}, "sites": [["Na", "9d", 0.5, 0, 0.5], ["Ta", "9e", 0.5, 0, 0], ["W", "3a", 0, 0, 0], ["N", "6c", 0, 0, 0.2697], ["N", "18h", 0.1622, 0.8378, 0.0622]], "relaxed_in": "r²SCAN", "starting_structure": "a calculated one from the Alexandria database"}, "values": {"refractive_index_at_long_wavelengths": 2.86, "electronic_permittivity": 8.18, "refractive_index_at_589_nm": 3.58, "refractive_index_at_589_nm_by_polarisation": {"across c": 4.0, "along c": 2.52}, "birefringence_at_long_wavelengths": 0.778, "birefringence_at_589_nm": 1.484, "abbe_number": null, "onset_of_direct_absorption_at_1_per_μm_eV": 2.08, "onset_above_band_gap_eV": 0.18, "onset_of_direct_absorption_at_10_per_μm_eV": 2.23, "direct_absorption_at_589_nm_per_μm": 2.2, "efficiency_of_an_ideal_solar_cell_0.5_μm_thick_by_direct_absorption_percent": 19.2}, "ground_state": {"method": "r²SCAN", "program": "dft", "energy_above_hull_meV_per_atom": 67, "magnetic_order": "none"}, "notes_on_the_results": {"notes": ["Every transition is moved up by 0.60 eV, which makes the least direct gap 1.91 eV, as in HSE06. That is also its band gap.", "The transition across r²SCAN's least direct gap, at Γ, is weak: its Kane energy 2|p|²/m is 0.01 eV, as a mean over polarisations (0.02 across c and 0.00 along c). That is summed over the 2 transitions within about 0.03 eV of the lowest. The first transition at that point whose mean Kane energy is 1 eV or more lies 0.17 eV higher.", "Some polarisation reaches 1 per μm at 2.08 eV, and at 2.58 eV all of them do, a spread of 0.50 eV. By axis, it is first reached at 2.08 eV across c and 2.58 eV along c.", "Up to 9 eV, the mean ε₂, smoothed by 0.1 eV, has peaks of 11 at 3.5 eV, 6.9 at 5.1 eV and 6.1 at 7.6 eV.", "Light of 589 nm lies above the direct gap, so the index there is the real part of a complex one, which we haven't tested and which can change fast with the wavelength. The mean index rises by 0.2191 from 656 to 486 nm, for an Abbe number of 11.8, which doesn't count, since the crystal absorbs at or near those wavelengths.", "Sunlight (AM1.5G) offers 16.8 mA/cm² above the band gap of 1.91 eV, of which a film 500 nm thick on a mirror, with no reflection at its front, absorbs 13.0. With only the radiative loss of a perfect absorber with that gap, a film's efficiency would be 19.2%.", "Spin–orbit coupling, which is left out, narrows the least direct gap by 0.11 eV, and may move the onsets by as much."]}, "run_times": {"this_property": ["HSE06 single point with band energies (15 atoms, 108 k-points, bands at 3 k-points): 28 s on 16 vCPUs (Intel Xeon).", "r²SCAN single point with independent-particle optics (15 atoms, 108 k-points, 123 bands, k·p interpolation between the k-points): 67 s on 4 vCPUs (Intel Xeon).", "r²SCAN single point with independent-particle optics (15 atoms, 108 k-points, 1 k-point for the optics, 40 empty bands): 18 s on 4 vCPUs (Intel Xeon).", "Together these used 13 vCPU-minutes."]}}